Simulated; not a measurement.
{"formula": "Ba2Zn2SbAsF2", "space_group": "P4mm", "property": "refractive index and optical absorption", "method": {"name": "r²SCAN by independent particles, moved to HSE06's gap, without excitons, local fields, phonons or spin–orbit coupling", "program": "dft"}, "notes": ["Optical spectrum by independent particles, in the DFT code with r²SCAN, without excitons, local fields, phonons or spin–orbit coupling. Every transition is moved up by 0.39 eV, which makes the least direct gap 0.52 eV, as in HSE06. That is also its band gap.", "The remaining notes are on the crystal's structure and ground state.", "With spin–orbit coupling a gap in r²SCAN is usually too narrow, so it needn't be nearer the real one than the gap without."], "caution": "Some of these results are doubtful; see the notes after them.", "structure": {"cell": {"a": 4.335, "c": 9.716}, "sites": [["Ba", "1a", 0, 0, 0], ["Ba", "1b", 0.5, 0.5, 0.3121], ["Zn", "2c", 0.5, 0, 0.6757], ["Sb", "1a", 0, 0, 0.507], ["As", "1b", 0.5, 0.5, 0.8268], ["F", "2c", 0.5, 0, 0.1579]], "relaxed_in": "r²SCAN", "starting_structure": "a calculated one from the Open Quantum Materials Database"}, "values": {"refractive_index_at_589_nm": null, "onset_of_direct_absorption_at_1_per_μm_eV": null}, "ground_state": {"method": "r²SCAN", "program": "dft", "energy_above_hull_meV_per_atom": 10, "magnetic_order": "none"}, "notes_on_the_results": {"notes": ["The unshifted direct gap is under 0.15 eV. The dipoles grow as one over that gap, and a shift doesn't shrink them, so the absorption near the edge can be far too high. So none of the figures in these notes is given as a value.", "The transition across r²SCAN's least direct gap, at Γ, is weak: its Kane energy 2|p|²/m is 0.17 eV, as a mean over polarisations (0.26 across c and 0.00 along c). That is summed over the 2 transitions within about 0.03 eV of the lowest. The first one at that point whose mean Kane energy is 1 eV or more lies 2.24 eV higher.", "Averaged over polarisations, absorption reaches 1 per μm (10⁴ cm⁻¹) at 0.53 eV, which is 0.01 eV above the band gap of 0.52 eV, and 10 per μm at 2.78 eV. At 589 nm (2.10 eV) it is 0.75 per μm.", "Some polarisation reaches 1 per μm at 0.52 eV, but from 0.76 to 2.19 eV none does, and only at 2.64 eV do they all. So no spread is given. By axis, it is first reached at 0.52 eV across c and 2.64 eV along c. In between, the strongest absorption falls back to 0.34 per μm, at 1.39 eV.", "Up to 8 eV, the mean ε₂, smoothed by 0.1 eV, has peaks of 1.0 at 0.6 eV, 16 at 3.5 eV and 16 at 4.5 eV.", "With the ions held, the mean permittivity is 8.24 in the static limit, for a long-wave index of 2.87 and a birefringence of 0.399. At 589 nm the mean refractive index is 3.19 (3.35 across c and 2.84 along c), with a birefringence of 0.512. That photon's energy lies above the direct gap, so the index there is the real part of a complex one, and can change fast with the wavelength. The mean index rises by 0.4408 from 656 to 486 nm, for an Abbe number of 5.0, which doesn't count, since the crystal absorbs at or near those wavelengths.", "Sunlight (AM1.5G) offers 66.3 mA/cm² above the band gap of 0.52 eV, of which a film 500 nm thick on a mirror, with no reflection at its front, absorbs 30.8. With only the radiative loss of a perfect absorber with that gap, the film's efficiency would be 6.7%.", "The shift exceeds the gap that it corrects, so the strength of the absorption near the edge is uncertain. If p, d or f levels of Sb form a band edge, spin–orbit coupling mixes them, which can brighten a weak or forbidden transition, though not one that parity forbids, and can shrink the spread between polarisations.", "The remaining notes are on the crystal's structure and ground state.", "In r²SCAN, a gap as narrow as this crystal's is often half the real one, or less."], "on_the_method": {"known_error": "Our tests don't cover a spectrum that fails its checks."}}, "run_times": {"this_property": ["HSE06 single point (8 atoms, 72 k-points): 23 s on 16 vCPUs (AMD EPYC).", "HSE06 single point with band energies, 3 runs (8 atoms, 72 k-points): from 29 s (bands at 3 k-points) to 32 s (bands at 6 k-points) on 16 vCPUs (AMD EPYC), summing to 92 s.", "HSE06 single point with band energies, 2 runs (8 atoms, 72 k-points): 20 s (bands at 3 k-points) and 28 s (bands at 6 k-points) on 16 vCPUs (AMD EPYC).", "r²SCAN single point with independent-particle optics (8 atoms, 192 k-points, 48-point k-mesh for the optics, 89 bands, k·p interpolation between the k-points): 47 s on 4 vCPUs (AMD EPYC).", "r²SCAN single point with independent-particle optics (8 atoms, 192 k-points, 1 k-point for the optics, 21 empty bands): 21 s on 4 vCPUs (AMD EPYC).", "Together these used 48 vCPU-minutes."]}}